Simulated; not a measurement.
{"formula": "CsK2Al3F12", "space_group": "R-3m", "property": "electric field gradients and quadrupole couplings", "method": {"name": "r²SCAN", "program": "dft", "known_error": "In our tests on 74 crystals, 83 quadrupole couplings of various elements lay typically 10% from the measured ones, and within 25% four times in five, though small ones can be far off."}, "notes": ["The gradients are for atoms at rest. Vzz is the tensor's principal value of largest size. A coupling is the size of eQVzz/h, for the isotope's tabulated quadrupole moment Q (Stone, IAEA, INDC(NDS)-0833, 2021). A site's number counts its element's sites in the structure's order.", "The remaining notes are on the crystal's structure and ground state.", "The gap of a halide in r²SCAN is typically 25 to 35% too narrow, by our tests."], "structure": {"cell": {"a": 7.066, "c": 18.671}, "sites": [["Cs", "3a", 0, 0, 0], ["K", "6c", 0, 0, 0.3669], ["Al", "9d", 0.5, 0, 0.5], ["F", "18h", 0.1249, 0.8751, 0.1501], ["F", "18h", 0.1347, 0.8653, 0.7422]], "relaxed_in": "r²SCAN", "starting_structure": "a calculated one from the Alexandria database"}, "values": {"sites": {"Cs": {"Vzz_1e21_V_per_m2": -0.41, "asymmetry": 0.0, "isotope": "133Cs", "quadrupole_coupling_size_MHz": 0.034, "highest_NQR_line_MHz": 0.007}, "K": {"Vzz_1e21_V_per_m2": -2.4, "asymmetry": 0.0, "isotope": "39K", "quadrupole_coupling_size_MHz": 3.49, "highest_NQR_line_MHz": 1.75}, "Al": {"Vzz_1e21_V_per_m2": -3.34, "asymmetry": 0.08, "Vzz_axis": "towards a neighbouring F", "isotope": "27Al", "quadrupole_coupling_size_MHz": 11.8, "highest_NQR_line_MHz": 3.55}, "F1": {"Vzz_1e21_V_per_m2": 9.82, "asymmetry": 0.32}, "F2": {"Vzz_1e21_V_per_m2": 7.45, "asymmetry": 0.28}}}, "ground_state": {"method": "r²SCAN", "program": "dft", "energy_above_hull_meV_per_atom": 64, "magnetic_order": "none"}, "notes_on_the_results": {"notes": ["Among the atoms of Al, Vzz lies along 3 different directions.", "By Löwdin's projections, Al's p orbital along the axis of Vzz holds 0.37 electrons, and the two across it 0.36 each on average. These counts move charge from anions to cations, so they compare only between sites with like neighbours, and to about 0.03 electron. In our tests an imbalance of under 0.2 electron followed the gradient poorly."]}, "run_times": {"this_property": ["r²SCAN single point with electric field gradients (18 atoms, 162 k-points): 16 s on 4 vCPUs (Intel Xeon).", "r²SCAN single point (18 atoms, 162 k-points): 27 s on 4 vCPUs (Intel Xeon).", "Together these used 2.9 vCPU-minutes."]}}